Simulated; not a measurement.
{"formula": "TlAg4F7", "space_group": "P-1", "property": "orbital make-up of the electronic states", "method": {"name": "r²SCAN, with Löwdin's projections of the states", "program": "our DFT code", "known_error": "In our tests on 61 crystals, our DFT code and VASP agreed within 0.05 eV on a centre and 1 point on a share nine times in ten, but another choice of orbitals often changes a share by 10 to 60% of itself, and typically moves a centre by 0.1 eV, or by 0.3 for an early metal's d and 0.7 for a metal's p."}, "notes": ["Our DFT code projects the states on free atoms' orbitals, made orthogonal by Löwdin's method, and our own script averages over energy, so counts and shares are approximate.", "A shell's centre is the mean energy of the middle 80% of its filled states, over all its element's atoms, and its marks are the means around their 10% and 90% points. Its count includes its share of the bonds, so a formally empty shell has one too.", "What a shell has below the lowest energy that is counted, as in the 2s bands of N, O and F, is left out, so its count can be short.", "Energies are from the valence-band top, and states are counted down to −12 eV, or −17 for Tl 6s. A shell may have gaps between its marks, so its centre is a mean and needn't be a level. Weight in a distant band can pull a mark far out, and the centre too.", "The shares of the highest filled and the lowest empty state are means over any states that are degenerate with them. Those within 0.3 eV can differ, since a flatter band nearby can outweigh that state.", "These states are calculated without spin–orbit coupling, which would split Tl 6p.", "The remaining notes are on the crystal's structure and ground state.", "r²SCAN puts Cu's and Ag's filled d levels too high, so such a compound's gap is typically 1 to 2 eV too narrow, and can close."], "caution": "Some of these results are doubtful; see the notes after them.", "values": {"filled_shells": {"Tl 6s": {"electrons_per_atom": 0.6, "centre_eV": -6.88, "lower_mark_eV": -7.4, "upper_mark_eV": -4.0}, "Tl 6p": {"electrons_per_atom": 0.5, "centre_eV": -4.75, "lower_mark_eV": -5.5, "upper_mark_eV": -2.7}, "Ag 4d": {"electrons_per_atom": 9.9, "centre_eV": -1.49, "lower_mark_eV": -3.5, "upper_mark_eV": -0.6}, "F 2p": {"electrons_per_atom": 5.7, "centre_eV": -3.92, "lower_mark_eV": -5.4, "upper_mark_eV": -1.8}}, "shares_within_0.3_eV_of_the_valence_band_top_percent": {"Ag 4d": 70, "F 2p": 27, "the rest": 3}, "shares_within_0.3_eV_of_the_conduction_band_bottom_percent": {"Tl 6s": 20, "F 2p": 13, "Ag 4d": 13, "Tl 6p": 1, "the rest": 53}, "shares_of_the_highest_filled_state_percent": {"Ag 4d": 68, "F 2p": 28, "the rest": 4}, "shares_of_the_lowest_empty_state_percent": {"Tl 6s": 19, "Ag 4d": 15, "F 2p": 10, "the rest": 55}}, "structure": {"cell": {"a": 4.405, "b": 5.614, "c": 8.658, "alpha": 61.52, "beta": 89.33, "gamma": 80.35}, "sites": [["Tl", "1a", 0, 0, 0], ["Ag", "2i", 0.1283, 0.7368, 0.4938], ["Ag", "2i", 0.4578, 0.271, 0.2443], ["F", "1d", 0.5, 0, 0], ["F", "2i", 0.092, 0.6138, 0.2399], ["F", "2i", 0.0469, 0.797, 0.8407], ["F", "2i", 0.3861, 0.2111, 0.5648]], "relaxed_in": "r²SCAN", "starting_structure": "a calculated one from the Alexandria database"}, "ground_state": {"method": "r²SCAN", "program": "our DFT code", "energy_above_hull_meV_per_atom": 58, "magnetic_order": "none"}, "notes_on_the_results": {"notes": ["The rest of the states lies in shells that aren't named, such as most elements' outer s, or in no orbital, as between the atoms. At the conduction-band bottom it is so large that the named shells are a poor description. Most metals' empty p shells aren't projected on, so their neighbours' counts and shares take in part of that weight.", "The remaining notes are on the crystal's structure and ground state.", "The crystal's relaxation moved far from the starting structure."]}, "run_times": {"this_property": ["Our DFT code, r²SCAN single point with density of states (12 atoms, 168 k-points, 1,040-point k-mesh for the density of states): 19 s on 16 vCPUs (AMD EPYC)."]}}